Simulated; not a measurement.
{"formula": "C4H2N4S4", "space_group": "C2/c", "property": "orbital make-up of the electronic states", "method": {"name": "r²SCAN+rVV10, with Löwdin's projections of the states", "program": "our DFT code", "known_error": "In our tests on 61 crystals, our DFT code and VASP agreed within 0.05 eV on a centre and 1 point on a share nine times in ten, but another choice of orbitals often changes a share by 10 to 60% of itself, and typically moves a centre by 0.1 eV, or by 0.3 for an early metal's d and 0.7 for a metal's p."}, "notes": ["Our DFT code projects the states on free atoms' orbitals, made orthogonal by Löwdin's method, and our own script averages over energy, so counts and shares are approximate.", "A shell's centre is the mean energy of the middle 80% of its filled states, over all its element's atoms, and its marks are the means around their 10% and 90% points. Its count includes its share of the bonds, so a formally empty shell has one too.", "What a shell has below the lowest energy that is counted, as in the 2s bands of N, O and F, is left out, so its count can be short.", "Energies are from the valence-band top, and states are counted down to −12 eV. A shell may have gaps between its marks, so its centre is a mean and needn't be a level. Weight in a distant band can pull a mark far out, and the centre too.", "The shares of the highest filled and the lowest empty state are means over any states that are degenerate with them. Those within 0.3 eV can differ, since a flatter band nearby can outweigh that state.", "The rest of the states lies in shells that aren't named, such as most elements' outer s, or in no orbital, as between the atoms.", "The remaining notes are on the crystal's structure and ground state.", "In a crystal of molecules, the gap in r²SCAN+rVV10 was typically 35 to 45% narrower than by G₀W₀ in our tests."], "structure": {"cell": {"a": 9.534, "b": 4.785, "c": 17.586, "beta": 100.13}, "sites": [["C", "8f", 0.0366, 0.0658, 0.1517], ["C", "8f", 0.062, 0.2815, 0.9364], ["H", "8f", 0.1238, 0.4394, 0.9717], ["N", "8f", 0.0705, 0.2283, 0.5597], ["N", "8f", 0.1285, 0.0283, 0.611], ["S", "8f", 0.085, 0.3272, 0.2221], ["S", "8f", 0.1299, 0.0854, 0.8697]], "relaxed_in": "r²SCAN+rVV10", "starting_structure": "a measured one from the Crystallography Open Database"}, "values": {"filled_shells": {"C 2p": {"electrons_per_atom": 2.5, "centre_eV": -4.86, "lower_mark_eV": -9.1, "upper_mark_eV": -0.9}, "H 1s": {"electrons_per_atom": 0.7, "centre_eV": -6.67, "lower_mark_eV": -9.9, "upper_mark_eV": -3.6}, "N 2p": {"electrons_per_atom": 3.3, "centre_eV": -3.43, "lower_mark_eV": -9.2, "upper_mark_eV": -0.5}, "S 3p": {"electrons_per_atom": 3.8, "centre_eV": -3.32, "lower_mark_eV": -7.5, "upper_mark_eV": -0.4}}, "shares_within_0.3_eV_of_the_valence_band_top_percent": {"S 3p": 49, "N 2p": 27, "C 2p": 19, "the rest": 5}, "shares_within_0.3_eV_of_the_conduction_band_bottom_percent": {"S 3p": 59, "C 2p": 18, "N 2p": 6, "the rest": 17}, "shares_of_the_highest_filled_state_percent": {"S 3p": 46, "N 2p": 27, "C 2p": 22, "the rest": 4}, "shares_of_the_lowest_empty_state_percent": {"S 3p": 39, "C 2p": 37, "N 2p": 10, "the rest": 14}}, "ground_state": {"method": "r²SCAN+rVV10", "program": "our DFT code", "energy_above_hull_meV_per_atom": 359, "magnetic_order": "none"}, "notes_on_the_results": {"notes": ["The remaining notes are on the crystal's structure and ground state.", "Its volume ends 6% smaller than in the measured structure from which it began. The calculation leaves out thermal and zero-point expansion."]}, "run_times": {"this_property": ["Our DFT code, r²SCAN+rVV10 single point with density of states (28 atoms, 6×6×6 k-mesh, 13×13×13 k-mesh for the density of states): 1.8 min on 16 vCPUs (AMD EPYC)."]}}